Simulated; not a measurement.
{"formula": "PuRh3", "space_group": "Pm-3m", "property": "magnetic ground state among collinear orders", "method": {"name": "r²SCAN", "program": "dft", "known_error": "On compounds of Ce, Yb and the actinides in our tests, it told rightly whether a magnet has a net moment or is an antiferromagnet in 29 of 41, and gave moments to 30 of 43 that have no magnetic order."}, "notes": ["The moments are spins alone, and a site's is that within a sphere whose radius is about 0.4 of its atom's shortest bond.", "The values with spin–orbit coupling rest on a further run, with no atom moved and the spins started along c. All the others leave it out.", "A partly filled 5f shell has several states in r²SCAN, and a calculation can end in one that is up to 0.1 eV per atom above the lowest, with another gap and another ranking of the magnetic orders. In our tests, r²SCAN's volumes for metals with moments on plutonium ran from 6% too small to 10% too large.", "The moments on plutonium are the spins alone, without the orbital moment, which opposes the spin and is usually as large or larger. The real moments on plutonium, and their order, may be quite different, and in many such metals they vanish. With five 5f electrons plutonium's real moment is about 1 μB at most, and with six it is zero, so a larger spin here doesn't mean a larger real moment.", "DFT can miss strong correlation in the 5f bands of plutonium, so the real states at the Fermi level may be quite different.", "r²SCAN can give a metal moments that are too large, or that the real one lacks, and can choose the wrong order."], "caution": "Some of these results are doubtful; see the notes after them.", "structure": {"cell": {"a": 4.018}, "sites": [["Pu", "1a", 0, 0, 0], ["Rh", "3c", 0, 0.5, 0.5]], "relaxed_in": "r²SCAN", "starting_structure": "a measured one from the Crystallography Open Database"}, "values": {"magnetic_order": "antiferromagnetic", "kind_of_order_is_decided_in_this_method": true, "net_moment_μB_per_formula_unit": 0.0, "site_moments_μB": {"Pu": [4.03, -4.03]}, "with_spin_orbit": {"sizes_of_spin_moments_μB": {"Pu": 3.75}}, "without_it_on_the_same_k_points": {"sizes_of_spin_moments_μB": {"Pu": 4.03}}, "list_of_orders": [{"order": "the ground state's order (spins opposed in 2/3 of the Pu–Pu pairs at 4.02 Å)", "energy_meV_per_magnetic_atom": -10.9}, {"order": "spins opposed in 1/3 of the Pu–Pu pairs at 4.02 Å", "energy_meV_per_magnetic_atom": -10.5}, {"order": "parallel spins", "energy_meV_per_magnetic_atom": 0}, {"order": "spins opposed in all of the Pu–Pu pairs at 4.02 Å", "energy_meV_per_magnetic_atom": 0.5}]}, "measured": ["The measured magnetic order is antiferromagnetic, down to 2 K, by magnetic susceptibility (Nellis et al., AIP Conference Proceedings, 1973).", "A real order can be non-collinear, or repeat over a longer distance than any of the few arrangements that are calculated."], "ground_state": {"method": "r²SCAN", "program": "dft", "energy_above_hull_meV_per_atom": 0}, "notes_on_the_results": {"notes": ["By their coarse meshes of k-points, the list's energies can be several meV off.", "Spins are opposed in 2/3 of the Pu–Pu pairs at 4.02 Å and in 2/3 at 5.68 Å. The spins form alternating (110) layers, 2.8 Å apart.", "This is the lowest state found from four collinear starts. The list's distances and energies, per Pu, are from rougher runs with fewer k-points, on the structure relaxed from parallel spins. With the two compared states relaxed and with the full k-points, this state lies 9.8 meV per Pu below parallel spins."]}}